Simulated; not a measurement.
{"material": "amorphous La₁O₁.₂₉N₀.₁₄ on monolayer MoS₂", "family": "amorphous insulators on monolayer channels", "design": {"channel": "MoS2", "host": "La", "guest": null, "share": 0.2, "nitrogen": 0.1}, "what": "one periodic stack of amorphous La₁O₁.₂₉N₀.₁₄ and monolayer MoS₂, with two interfaces", "formula": "La40Mo12H8N6O55S24", "method": "A stack is periodic, with one perfect trigonal prismatic sheet of 12 formula units between the two faces of a film of the insulator. The film was melted and quenched alone by the learned potential PET-MAD, with every mass set to 25 u, and four hydrogens on each face, which extra anions balance (two H₂O in an oxide). Restraints kept it within 21 Å, the anions apart, and each hydrogen on an anion near its face. That potential, with D3's dispersion, laid the sheet on the film and set the stack's height. Then r²SCAN+rVV10 relaxed its atoms for up to about eight steps at Γ, and r²SCAN at one other k-point lined up the sheet and the film's middle by the potentials at their atoms. The insulator's edges are medians over 6 cells of the glass alone, which PET-MAD quenched and r²SCAN relaxed. They are from PBE0 with 1/ε∞ of exact exchange, in one snapshot of PET-MAD's zero-point and 300 K vibrations. The sheet is cut from the 2H crystal, as r²SCAN+rVV10 relaxes that. Its edges are the free sheet's in HSE06, each moved as spin–orbit coupling moves r²SCAN's. The code is our DFT code, but for the crystal, the spin–orbit shifts and the glass's ε∞, which are VASP's.", "check_against_measurements": {"summary": "This method failed its check, against 20 barriers for holes by photoemission on MoS₂ and WS₂ of one or more layers. A change of insulator was 1.31 eV off (root mean square), where 0.5 was allowed and predicting no change gives 1.28. The values were 1.0 eV off, and the worst, one each of TiO₂ and ZnO, 2.5 eV. Three changes of channel on silica were 0.95 eV off, against 0.57. Six conduction edges by internal photoemission were from 0.4 eV too low to 1.4 eV too high. These figures are from before hydrogen was tethered to the anions in the melt. The channel's gap, which the barrier for electrons subtracts, is unchecked, as are the density, the permittivity and the bonds.", "properties": {}}, "caveats": ["The barriers rest on the dipoles of the film's faces, which the potential and the assumed amount of hydrogen set, and the standard errors leave that out. The potential feels no long-range field, and nothing keeps a film unpolarised. So a stack's barriers are for the film's middle, between faces whose own can differ by 2 eV. An insulator that is grown on a sheet may meet it quite differently, and its screening of the sheet's gap isn't included.", "A stack has a gap if r²SCAN gives it over 0.3 eV at its one k-point. The others are averaged in, and the mean is unsound if they are the majority.", "By our own rule, a cell is partly crystallised if its cations' strongest Bragg peak is over half a perfect crystal's. Glassy ones have 0.15 to 0.4 of it, and some lie between.", "The hybrid's gaps of these glasses can miss those of real films by about 2 eV either way. Silica's is 9.9 eV against a measured 8.9 (Afanas'ev and Stesmans, 2000).", "The quick quench leaves defects in some films, such as molecules of water, or silicon with under four anions."], "this_stack": {"electron_barrier_ev": null, "hole_barrier_ev": null, "r2scan_gap_at_one_k_point_ev": 0.046}, "mean_of_all_stacks": {"electron_barrier_ev": null, "hole_barrier_ev": null, "percent_with_a_gap": 0.0}, "partly_crystallised": false, "strongest_bragg_peak_of_the_cations": 0.401, "closest_pair_across_without_hydrogen": {"atoms": "S–O", "angstrom": 2.56}, "hydrogens_on_no_anion": 0, "oxygens_with_two_or_more_hydrogens": 0, "quench_ps": 15.6, "structure_from_learned_potential": {"lattice_angstrom": [[11.0, 0.0, 0.0], [-5.5, 9.526, 0.0], [0.0, 0.0, 25.517]], "sites_fractional": [["Mo", 0.1678, 0.6602, 0.0604], ["S", 0.8338, 0.3257, 0.9997], ["S", 0.8281, 0.3248, 0.1213], ["Mo", 0.334, 0.9925, 0.0616], ["S", 0.9993, 0.658, 0.9997], ["S", 0.0005, 0.6583, 0.1218], ["Mo", 0.1674, 0.1585, 0.0622], ["S", 0.8332, 0.8249, 0.9994], ["S", 0.8315, 0.8237, 0.1219], ["Mo", 0.3364, 0.492, 0.0608], ["S", 0.9982, 0.1584, 0.002], ["S", 0.997, 0.1556, 0.1218], ["Mo", 0.4993, 0.8243, 0.0598], ["S", 0.1661, 0.4877, 0.0017], ["S", 0.1718, 0.4975, 0.1203], ["Mo", 0.4994, 0.3248, 0.0614], ["S", 0.1681, 0.9935, 0.0011], ["S", 0.1658, 0.9908, 0.1231], ["Mo", 0.6663, 0.6582, 0.06], ["S", 0.3332, 0.3237, 0.0006], ["S", 0.3336, 0.326, 0.123], ["Mo", 0.8303, 0.9892, 0.0606], ["S", 0.4996, 0.6575, 0.9988], ["S", 0.5016, 0.66, 0.1212], ["Mo", 0.6646, 0.1581, 0.0598], ["S", 0.3335, 0.8262, 0.0001], ["S", 0.3344, 0.8252, 0.1216], ["Mo", 0.8319, 0.4919, 0.0605], ["S", 0.4982, 0.1589, 0.9998], ["S", 0.5009, 0.1595, 0.1219], ["Mo", 0.9997, 0.8249, 0.061], ["S", 0.6651, 0.4903, 0.9993], ["S", 0.6665, 0.4936, 0.1217], ["Mo", 0.9981, 0.3252, 0.062], ["S", 0.6656, 0.9916, 0.9988], ["S", 0.6635, 0.9908, 0.1196], ["O", 0.1827, 0.5473, 0.618], ["La", 0.423, 0.5788, 0.6171], ["N", 0.0779, 0.7417, 0.3163], ["O", 0.0866, 0.9233, 0.6561], ["La", 0.0217, 0.6206, 0.4076], ["O", 0.4368, 0.1135, 0.2556], ["O", 0.9143, 0.2939, 0.3018], ["O", 0.7516, 0.0435, 0.5588], ["La", 0.3908, 0.3887, 0.7392], ["La", 0.6046, 0.2114, 0.4034], ["La", 0.351, 0.6075, 0.3894], ["O", 0.8776, 0.721, 0.418], ["La", 0.9263, 0.7212, 0.2503], ["La", 0.9543, 0.252, 0.3884], ["La", 0.0967, 0.5239, 0.2779], ["O", 0.3537, 0.117, 0.3843], ["O", 0.2952, 0.4727, 0.4679], ["La", 0.0047, 0.9426, 0.3664], ["La", 0.9919, 0.1513, 0.2537], ["La", 0.3495, 0.3018, 0.4513], ["La", 0.7097, 0.265, 0.265], ["O", 0.4257, 0.7626, 0.5321], ["N", 0.4206, 0.6125, 0.7066], ["O", 0.0304, 0.8484, 0.889], ["La", 0.4141, 0.7247, 0.8488], ["La", 0.6328, 0.8839, 0.4789], ["O", 0.6137, 0.3526, 0.3269], ["O", 0.4067, 0.3723, 0.6295], ["La", 0.181, 0.5515, 0.5228], ["O", 0.8555, 0.0675, 0.6817], ["La", 0.0832, 0.7288, 0.611], ["O", 0.8788, 0.5017, 0.2466], ["La", 0.0006, 0.1146, 0.507], ["La", 0.99, 0.2872, 0.6289], ["O", 0.1283, 0.3087, 0.7095], ["O", 0.3327, 0.1523, 0.7031], ["La", 0.068, 0.6836, 0.8319], ["O", 0.8833, 0.0418, 0.3349], ["La", 0.356, 0.2509, 0.309], ["La", 0.0558, 0.0668, 0.7217], ["N", 0.9966, 0.321, 0.5345], ["La", 0.6458, 0.8837, 0.3147], ["O", 0.6434, 0.2002, 0.7711], ["La", 0.8609, 0.8669, 0.8262], ["La", 0.1052, 0.3553, 0.8597], ["La", 0.181, 0.5447, 0.7288], ["O", 0.8421, 0.3768, 0.4256], ["La", 0.3227, 0.9065, 0.3292], ["O", 0.1265, 0.056, 0.2902], ["O", 0.8065, 0.1006, 0.4525], ["La", 0.5255, 0.9563, 0.5967], ["O", 0.6158, 0.8013, 0.6309], ["O", 0.23, 0.3669, 0.2714], ["La", 0.8162, 0.6433, 0.5093], ["O", 0.3887, 0.7433, 0.3093], ["N", 0.0511, 0.6821, 0.5092], ["O", 0.6031, 0.1998, 0.5914], ["La", 0.2777, 0.9232, 0.7242], ["O", 0.8244, 0.854, 0.5174], ["O", 0.9675, 0.1098, 0.8023], ["La", 0.8554, 0.2202, 0.7564], ["La", 0.2703, 0.0769, 0.8605], ["O", 0.2425, 0.1146, 0.5118], ["O", 0.1331, 0.9426, 0.7903], ["O", 0.1163, 0.4912, 0.3667], ["La", 0.6646, 0.385, 0.8161], ["La", 0.2779, 0.1385, 0.6064], ["O", 0.1771, 0.5949, 0.8942], ["O", 0.7372, 0.047, 0.2371], ["O", 0.7815, 0.7503, 0.3048], ["O", 0.6002, 0.0656, 0.3386], ["O", 0.8488, 0.6421, 0.8073], ["O", 0.0598, 0.1254, 0.5969], ["La", 0.8485, 0.9012, 0.613], ["O", 0.4145, 0.4351, 0.3687], ["O", 0.8538, 0.3509, 0.6808], ["O", 0.0976, 0.1549, 0.418], ["O", 0.4967, 0.9749, 0.687], ["O", 0.2714, 0.7834, 0.414], ["La", 0.8401, 0.6375, 0.7115], ["O", 0.6055, 0.4322, 0.4531], ["O", 0.8302, 0.8347, 0.7328], ["La", 0.2891, 0.9257, 0.4901], ["O", 0.5337, 0.0531, 0.4795], ["O", 0.2911, 0.7573, 0.7847], ["O", 0.5991, 0.7552, 0.3966], ["O", 0.1412, 0.169, 0.8974], ["La", 0.6639, 0.5704, 0.3728], ["O", 0.0848, 0.6901, 0.7051], ["O", 0.2921, 0.9241, 0.5832], ["O", 0.6353, 0.8267, 0.8167], ["O", 0.0409, 0.3572, 0.2085], ["N", 0.9873, 0.4352, 0.8049], ["O", 0.8472, 0.6748, 0.6049], ["O", 0.2959, 0.4939, 0.8136], ["N", 0.6282, 0.4444, 0.7334], ["O", 0.3495, 0.9068, 0.8777], ["La", 0.6047, 0.8405, 0.7216], ["La", 0.761, 0.2459, 0.5192], ["La", 0.605, 0.2525, 0.6812], ["O", 0.4238, 0.2826, 0.8233], ["H", 0.7002, 0.0121, 0.2024], ["H", 0.2565, 0.3993, 0.2358], ["H", 0.9767, 0.3559, 0.1826], ["H", 0.3964, 0.0874, 0.221], ["H", 0.1773, 0.6169, 0.9307], ["H", 0.0078, 0.8281, 0.9255], ["H", 0.3538, 0.9042, 0.9155], ["H", 0.096, 0.1276, 0.9301]]}, "structure_after_r2scan": {"lattice_angstrom": [[11.0, 0.0, 0.0], [-5.5, 9.526, 0.0], [0.0, 0.0, 25.517]], "sites_fractional": [["Mo", 0.1738, 0.5897, 0.0614], ["S", 0.8398, 0.2581, 0.0007], ["S", 0.8379, 0.2565, 0.1218], ["Mo", 0.3403, 0.9249, 0.0635], ["S", 0.0055, 0.5928, 0.0012], ["S", 0.0086, 0.5909, 0.1227], ["Mo", 0.1737, 0.0918, 0.0639], ["S", 0.839, 0.7581, 0.0025], ["S", 0.8381, 0.7557, 0.1242], ["Mo", 0.3412, 0.4233, 0.06], ["S", 0.0039, 0.0879, 0.004], ["S", 0.0056, 0.093, 0.1248], ["Mo", 0.5059, 0.756, 0.0618], ["S", 0.1725, 0.422, 0.9998], ["S", 0.1783, 0.4245, 0.1212], ["Mo", 0.5069, 0.2571, 0.0629], ["S", 0.1744, 0.9265, 0.003], ["S", 0.1731, 0.9243, 0.1249], ["Mo", 0.6724, 0.5895, 0.0624], ["S", 0.3401, 0.2534, 0.0013], ["S", 0.3415, 0.2603, 0.1237], ["Mo", 0.8378, 0.9232, 0.0639], ["S", 0.5083, 0.5914, 0.9999], ["S", 0.5045, 0.5887, 0.1226], ["Mo", 0.6718, 0.0903, 0.0615], ["S", 0.3416, 0.7604, 0.0018], ["S", 0.3391, 0.7552, 0.1234], ["Mo", 0.8396, 0.4246, 0.062], ["S", 0.5052, 0.0906, 0.0013], ["S", 0.508, 0.0912, 0.124], ["Mo", 0.0065, 0.7583, 0.063], ["S", 0.6721, 0.4234, 0.0012], ["S", 0.6738, 0.4236, 0.1238], ["Mo", 0.007, 0.2591, 0.0622], ["S", 0.6738, 0.9236, 0.0011], ["S", 0.669, 0.922, 0.1227], ["O", 0.1777, 0.566, 0.6174], ["La", 0.4192, 0.6035, 0.6138], ["N", 0.0789, 0.764, 0.3142], ["O", 0.0803, 0.9383, 0.6556], ["La", 0.0203, 0.6439, 0.407], ["O", 0.4351, 0.1404, 0.2536], ["O", 0.919, 0.3221, 0.2984], ["O", 0.7561, 0.0688, 0.5597], ["La", 0.3892, 0.4104, 0.7336], ["La", 0.6002, 0.2377, 0.4051], ["La", 0.3506, 0.6351, 0.3894], ["O", 0.8774, 0.7459, 0.4151], ["La", 0.9269, 0.7473, 0.2506], ["La", 0.9517, 0.2755, 0.3875], ["La", 0.1028, 0.555, 0.2779], ["O", 0.3471, 0.1398, 0.3824], ["O", 0.2846, 0.4904, 0.4655], ["La", 0.005, 0.9699, 0.3647], ["La", 0.9901, 0.1833, 0.252], ["La", 0.3434, 0.324, 0.449], ["La", 0.7049, 0.2869, 0.2676], ["O", 0.4257, 0.7767, 0.5327], ["N", 0.4169, 0.6383, 0.7023], ["O", 0.0185, 0.8724, 0.8911], ["La", 0.4169, 0.756, 0.8473], ["La", 0.6317, 0.9062, 0.4783], ["O", 0.6086, 0.3763, 0.3268], ["O", 0.4021, 0.3953, 0.6305], ["La", 0.1771, 0.5735, 0.5215], ["O", 0.847, 0.0873, 0.6859], ["La", 0.0817, 0.7485, 0.6093], ["O", 0.8735, 0.524, 0.2429], ["La", 0.0003, 0.1373, 0.5071], ["La", 0.9834, 0.3058, 0.6297], ["O", 0.1233, 0.3272, 0.7125], ["O", 0.321, 0.1692, 0.7036], ["La", 0.0684, 0.6999, 0.8345], ["O", 0.8832, 0.0695, 0.3318], ["La", 0.3532, 0.2782, 0.3068], ["La", 0.0532, 0.0843, 0.7207], ["N", 0.9965, 0.3464, 0.5345], ["La", 0.6463, 0.909, 0.3137], ["O", 0.6458, 0.2212, 0.7762], ["La", 0.855, 0.8779, 0.8239], ["La", 0.1355, 0.3762, 0.8529], ["La", 0.1798, 0.5672, 0.7272], ["O", 0.8394, 0.4002, 0.424], ["La", 0.3237, 0.9334, 0.3288], ["O", 0.1231, 0.0845, 0.2862], ["O", 0.8053, 0.1236, 0.4524], ["La", 0.5252, 0.9791, 0.5953], ["O", 0.6135, 0.825, 0.6301], ["O", 0.2325, 0.3942, 0.2618], ["La", 0.8155, 0.6659, 0.5072], ["O", 0.3881, 0.7695, 0.3077], ["N", 0.0506, 0.706, 0.5073], ["O", 0.6132, 0.2247, 0.5938], ["La", 0.2723, 0.9397, 0.7217], ["O", 0.8242, 0.8777, 0.516], ["O", 0.9841, 0.1297, 0.8076], ["La", 0.8586, 0.2411, 0.7611], ["La", 0.2544, 0.0911, 0.8569], ["O", 0.2395, 0.1389, 0.5114], ["O", 0.1212, 0.9461, 0.7896], ["O", 0.1156, 0.515, 0.3655], ["La", 0.6503, 0.4038, 0.8169], ["La", 0.2748, 0.1601, 0.6062], ["O", 0.1889, 0.6007, 0.8963], ["O", 0.7339, 0.0727, 0.2336], ["O", 0.7783, 0.7753, 0.3026], ["O", 0.6048, 0.0972, 0.3379], ["O", 0.847, 0.6525, 0.8091], ["O", 0.0556, 0.1458, 0.5991], ["La", 0.8453, 0.9178, 0.6122], ["O", 0.4089, 0.4599, 0.3663], ["O", 0.8576, 0.3749, 0.6874], ["O", 0.0934, 0.1755, 0.4165], ["O", 0.4961, 0.0006, 0.6865], ["O", 0.2715, 0.81, 0.4122], ["La", 0.8415, 0.6537, 0.7119], ["O", 0.601, 0.4539, 0.4509], ["O", 0.8244, 0.8489, 0.7325], ["La", 0.2841, 0.9493, 0.4891], ["O", 0.5302, 0.0718, 0.4813], ["O", 0.2885, 0.7819, 0.785], ["O", 0.5997, 0.7827, 0.3948], ["O", 0.162, 0.2068, 0.9084], ["La", 0.6612, 0.5952, 0.3717], ["O", 0.0818, 0.7076, 0.7039], ["O", 0.2916, 0.9475, 0.5824], ["O", 0.6387, 0.8625, 0.8161], ["O", 0.0278, 0.3976, 0.2017], ["N", 0.0074, 0.4598, 0.8054], ["O", 0.846, 0.6949, 0.6019], ["O", 0.321, 0.5331, 0.8096], ["N", 0.6259, 0.4617, 0.7345], ["O", 0.3263, 0.9184, 0.8826], ["La", 0.6073, 0.8703, 0.7203], ["La", 0.7619, 0.2682, 0.5189], ["La", 0.6084, 0.269, 0.6836], ["O", 0.405, 0.2994, 0.8225], ["H", 0.6869, 0.0279, 0.2014], ["H", 0.2632, 0.4308, 0.2268], ["H", 0.9475, 0.4106, 0.1974], ["H", 0.386, 0.1047, 0.2209], ["H", 0.1824, 0.6148, 0.9331], ["H", 0.9935, 0.8504, 0.9274], ["H", 0.3196, 0.9084, 0.9202], ["H", 0.0727, 0.1323, 0.9207]]}, "definitions": "The barrier for holes is the channel's valence edge less the insulator's, and that for electrons is the insulator's conduction edge less the channel's. By our own rule, the glass's valence edge passes over one filled level for every 20 anions, which in oxides usually puts it 0.2 to 0.7 eV under the highest, and with nitrogen can put it further. Its conduction edge passes over up to as many empty levels that are spread over fewer than ten atoms.", "notes_on_the_results": {"why_null": "Most of this design's stacks have no gap, so charge can cross their interfaces and pin the line-up. The mean barriers are left null, as are those of each stack with no gap."}, "run_times": ["r²SCAN and HSE06 on the channel in our DFT code, 2 runs (3 to 12 atoms): 8 to 30 s each on 16 vCPUs (AMD EPYC, Intel Xeon).", "melt, quench and vibrations of the glass with PET-MAD, 6 runs (90 atoms): 1,530 to 3,086 s each on 4 vCPUs (AMD EPYC).", "r²SCAN relaxation of the glass in our DFT code, 6 runs (90 atoms): 169 to 448 s each on 16 vCPUs (AMD EPYC, Intel Xeon).", "levels of the glass in our DFT code, once with HSE06 and twice with dielectric-dependent PBE0, 6 runs (90 atoms): 265 to 980 s each on 16 vCPUs (AMD EPYC, Intel Xeon).", "melt and quench of the film with PET-MAD, 16 runs (109 atoms): 1,573 to 3,059 s each on 4 vCPUs (AMD EPYC).", "relaxation of the sheet on the film with PET-MAD and D3, 16 runs (145 atoms): 234 to 602 s each on 4 vCPUs (AMD EPYC).", "r²SCAN+rVV10 relaxation of the stack in our DFT code, 16 runs (145 atoms): 86 to 331 s each on 16 vCPUs (AMD EPYC, Intel Xeon)."]}